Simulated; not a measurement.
{"formula": "YNi4Al8", "space_group": "I4/mmm", "property": "relaxed structure and formation energy", "method": {"name": "r²SCAN", "program": "dft", "known_error": "On alloys and other crystals with few anions or none in our tests, it missed measured formation enthalpies by 0.05 eV per atom and volumes by 1.5% on average. Its competing phases and elements may have used one too. Put on one zero, their energies agreed within 0.13 meV per atom in nine of ten, but about one magnetic run in fifty ended in another state."}, "notes": ["A learned potential took the relaxation's first steps, and DFT finished it. No distortion of lower symmetry was looked for, except any that an order of spins or orbitals brings, so the crystal may be unstable against one.", "The hull is built from a list of measured and predicted phases of these elements, in the same method. Most of those were relaxed by a learned potential and then loosely by DFT, which in a few left the potential's cell as it was.", "In our tests the cohesive energies of 22 transition metals missed by 0.4 eV per atom on average, and a compound carries its elements' errors in proportion.", "The states at the Fermi level are averaged over about 0.1 eV.", "A label such as Al1 counts that element's sites, in the structure's order.", "The formation energy is relative to hcp Y (ferromagnetic in r²SCAN, unlike the real metal; the moments lower that metal by about 40 meV per Y atom), ferromagnetic fcc Ni and fcc Al.", "Our list of phases has no other structure of this formula, so none was compared."], "values": {"formation_energy_eV_per_atom": -0.621, "energy_above_hull_meV_per_atom": 6, "cohesive_energy_eV_per_atom": 4.58, "band_gap_eV": 0.0, "states_at_fermi_level_per_eV_per_atom": 0.33, "unenhanced_sommerfeld_coefficient_mJ_per_K2_per_mol_of_atoms": 0.79, "density_g_per_cm3": 4.87, "volume_Å3_per_atom": 14.16, "magnetic_order": "none", "dimensions_of_bonding": 3, "is_polar": false, "nearest_neighbours_Å": {"Ni–Al": 2.49, "Y–Al": 2.94}, "neighbours": {"Y": "12 Al (4 at 2.94 and 8 at 3.16 Å) and 8 Ni at 3.27 Å", "Ni": "8 Al (4 at 2.49 and 4 at 2.61 Å), 2 Ni at 2.53 Å and 2 Y at 3.27 Å [icosahedron]", "Al1": "4 Ni at 2.61 Å, 9 Al (5 at 2.66 to 2.73 and 4 at 3.15 Å) and 1 Y at 2.94 Å", "Al2": "4 Ni at 2.49 Å, 6 Al (2 at 2.69, 2 at 2.72 and 2 at 2.73 Å) and 2 Y at 3.16 Å [distorted icosahedron]"}, "lowest_mixture_of_other_formulas": [{"formula": "Ni2Al3", "space_group": "P-3m1", "share_of_atoms": 0.769, "formation_energy_eV_per_atom": -0.64, "structure_is_from": "the Materials Project"}, {"formula": "YAl2", "space_group": "Fd-3m", "share_of_atoms": 0.231, "formation_energy_eV_per_atom": -0.581, "structure_is_from": "the Materials Project"}], "energy_above_that_mixture_meV_per_atom": 6}, "structure": {"cell": {"a": 8.539, "c": 5.051}, "sites": [["Y", "2a", 0, 0, 0], ["Ni", "8f", 0.25, 0.25, 0.25], ["Al", "8i", 0.3442, 0, 0], ["Al", "8j", 0.2774, 0.5, 0]], "relaxed_in": "r²SCAN", "before_relaxation": {"source": "a calculated one from the Alexandria database", "space_group": "I4/mmm", "cell": {"a": 8.591, "c": 5.112}, "sites": [["Y", "2a", 0, 0, 0], ["Ni", "8f", 0.25, 0.25, 0.25], ["Al", "8i", 0.3439, 0, 0], ["Al", "8j", 0.2776, 0.5, 0]]}}, "notes_on_the_results": {"notes": ["The relaxed crystal is itself among the listed phases, one built by analogy with a form of YFe₄Al₈.", "No lower state came from starting with parallel or opposed spins."]}, "run_times": {"relaxation_and_ground_state": ["The learned potential PET-OMat, first guess at the structure, which DFT may not use (13 atoms): 9 s on 4 vCPUs (Intel Xeon).", "r²SCAN single point, 8 runs (13 atoms): from 8 s (192 k-points, light settings) to 15 s (160 k-points, spin-polarised, light settings) on 4 vCPUs (AMD EPYC), summing to 94 s.", "r²SCAN single point, 4 runs (spin-polarised, light settings): from 9 s (13 atoms, 160 k-points) to 28 s (26 atoms, 96 k-points) on 16 vCPUs (AMD EPYC), summing to 60 s.", "r²SCAN relaxation (13 atoms, 180 k-points, 5 steps): 7 s on 16 vCPUs (AMD EPYC).", "r²SCAN single point with band energies (13 atoms, 256 k-points, bands at 140 k-points): 10 s on 16 vCPUs (AMD EPYC).", "Together these used 27 vCPU-minutes."]}}